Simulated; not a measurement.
{"formula": "K3Na2IrO6", "space_group": "C2/m", "property": "magnetic ordering temperature, exchange couplings and magnons", "method": {"name": "r²SCAN linear response, with a classical Monte Carlo", "program": "The DFT code and UppASD 6.0.2"}, "notes": ["These values belong to the calculated collinear order, which may well not be the real one, and another order would have others.", "The spins are turned slightly, with all the electrons free to relax, and the energy is mapped on E = −Σ J e·e over pairs of unit vectors, so a positive J favours parallel spins.", "The Curie–Weiss temperature is much rougher than an ordering temperature, and can have the wrong sign where couplings compete.", "A coupling's neighbours are the number of such pairs that an atom of its first site has, on average.", "An element's sites are numbered as they come in the structure.", "The values leave out spin–orbit coupling.", "The remaining notes are on the crystal's structure and ground state.", "Without a U, r²SCAN can turn an insulating oxide or halide with moments into a metal.", "The magnetic orders were compared without spin–orbit coupling, which is strong on Ir, and can change which is lowest.", "r²SCAN can give a metal moments that are too large, or that the real one lacks, and can choose the wrong order."], "caution": "Some of these results are doubtful; see the notes after them.", "values": {"curie_temperature_K": 90, "mean_field_temperature_K": 133, "curie_weiss_temperature_K": 133, "model_keeps_the_order": true, "magnon_bandwidth_meV": 66, "spin_wave_stiffness_meV_Å2": 118, "exchange_stiffness_pJ_per_m": 0.55, "mean_spins_with_what_they_induce_μB": {"Ir": 2.0}, "chief_couplings": [{"pair": "Ir–Ir", "distance_Å": 5.81, "neighbours": 4, "J_meV": 5.4}, {"pair": "Ir–Ir", "distance_Å": 5.84, "neighbours": 2, "J_meV": 4.01}, {"pair": "Ir–Ir", "distance_Å": 6.15, "neighbours": 2, "J_meV": 3.7}, {"pair": "Ir–Ir", "distance_Å": 7.03, "neighbours": 2, "J_meV": 3.22}, {"pair": "Ir–Ir", "distance_Å": 7.77, "neighbours": 4, "J_meV": -0.51}, {"pair": "Ir–Ir", "distance_Å": 10.04, "neighbours": 2, "J_meV": -0.54}, {"pair": "Ir–Ir", "distance_Å": 10.09, "neighbours": 4, "J_meV": -0.47}]}, "structure": {"cell": {"a": 5.835, "b": 10.045, "c": 6.154, "beta": 108.27}, "sites": [["K", "2a", 0, 0, 0], ["K", "4g", 0, 0.3222, 0], ["Na", "4h", 0, 0.1654, 0.5], ["Ir", "2d", 0, 0.5, 0.5], ["O", "4i", 0.295, 0, 0.6914], ["O", "8j", 0.1989, 0.364, 0.6855]], "relaxed_in": "r²SCAN", "starting_structure": "a calculated one from the Alexandria database"}, "ground_state": {"method": "r²SCAN", "program": "dft", "energy_above_hull_meV_per_atom": 11, "magnetic_order": "ferromagnetic", "kind_of_order_is_decided_in_this_method": false}, "notes_on_the_results": {"notes": ["An oxide or a halide without a gap is often a false metal, whose couplings can be far from the real crystal's.", "In this calculation it is a metal. The moments on O1 (0.17 μB) and O2 (0.13 μB) count as induced, and not as spins. Induced moments are by Hirshfeld's partitioning.", "All of one atom's couplings add up to: Ir +34.5 meV. The model fades them out between 12 and 24 Å, and each sum is of the faded ones, though the chief couplings are given whole.", "In the model this order is stable against every small turn, so no spiral, canting or other order lies lower.", "The magnons are from linear spin-wave theory without anisotropy. Their stiffness is the geometric mean of three principal values that run from 95 to 180 meV Å². The higher magnons would be broadened by the electrons' spin flips.", "The response is on a k-mesh of 567 points, with a smearing of 0.1 eV.", "A metal's distant couplings converge slowly. In our test on 142 metals of up to 16 atoms, by the force theorem, a k-mesh 1.5 times as fine, with the couplings faded out by 36 Å, changed the mean-field temperature by a median 1%. It changed those stiffnesses and magnon speeds that we would give as values by a median 3%, and one in ten by over 14%, and it reversed the order's stability against small turns in 9 of the metals.", "The remaining notes are on the crystal's structure and ground state.", "The magnetic order is undecided, since the lowest states are too close to rank with confidence."]}, "run_times": {"this_property": ["r²SCAN single point (12 atoms, 100 k-points, spin-polarised, light settings): 23 s on 4 vCPUs (Intel Xeon).", "r²SCAN single point with exchange couplings (12 atoms, 567 k-points, spin-polarised): 4.8 min on 8 vCPUs (Intel Xeon).", "UppASD, classical Heisenberg Monte Carlo temperature scan with the model's ground state and spin waves (1 spin and 170 couplings per cell, supercells of some thousands of spins): 1.9 min on 2 vCPUs (AMD EPYC).", "Together these used 44 vCPU-minutes."]}}